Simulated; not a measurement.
{"formula": "C6H6CdN4", "space_group": "P-1", "property": "effective masses", "method": {"name": "r²SCAN+rVV10 without spin–orbit coupling or phonons, as the bare bands' conductivity masses, averaged over each edge's carriers at 300 K", "program": "The DFT code and BoltzTraP2 26.3.1"}, "notes": ["A carrier's mass is the harmonic mean over directions.", "The distance to the next band is the least at one k-point, among the states within 0.1 eV of the edge.", "A density-of-states mass gives the effective density of states at 300 K, and can lie under the conductivity mass where a band isn't parabolic.", "Values are capped at 50 mₑ. A heavier mass is only rough, and the interpolation's noise can make it far too light.", "Coordinates of k are in the reciprocal axes of the conventional cell.", "The remaining notes are on the crystal's structure and ground state.", "The gap in r²SCAN+rVV10 is typically 20 to 30% too narrow, by our tests."], "caution": "Some of these results are doubtful; see the notes after them.", "values": {"electron_mass_mₑ": 8.6, "electron_masses_by_direction_mₑ": {"at 12° from [011]": 5.9, "at 24° from [01−1]": 8.8, "at 18° from the normal to the bc plane": 15}, "electron_density_of_states_mass_mₑ": 9.4, "effective_density_of_conduction_states_at_300_K_per_cm3": 7.2e+20, "conduction_bottom_at": "Γ", "distance_to_the_next_conduction_band_eV": 0.0, "hole_mass_mₑ": "over 50", "hole_masses_by_direction_mₑ": {"at 12° from b": "over 50", "at 18° from the normal to the bc plane": "over 50", "normal to the ab plane": "over 50"}, "hole_density_of_states_mass_mₑ": 14, "effective_density_of_valence_states_at_300_K_per_cm3": 1.4e+21, "valence_top_at": "zone-boundary point k = (0.5, 0.5, 0.5)", "distance_to_the_next_valence_band_eV": 0.18}, "structure": {"cell": {"a": 8.02, "b": 8.535, "c": 13.694, "alpha": 88.8, "beta": 77.57, "gamma": 63.37}, "sites": [["Cd", "1a", 0, 0, 0], ["Cd", "1h", 0.5, 0.5, 0.5], ["Cd", "2i", 0.2652, 0.1163, 0.2987], ["C", "2i", 0.0343, 0.6831, 0.6304], ["C", "2i", 0.1129, 0.0418, 0.7561], ["C", "2i", 0.1913, 0.1979, 0.8407], ["C", "2i", 0.1679, 0.1426, 0.5849], ["C", "2i", 0.2148, 0.2427, 0.7439], ["C", "2i", 0.2338, 0.5739, 0.9109], ["C", "2i", 0.2584, 0.0817, 0.1408], ["C", "2i", 0.2664, 0.5398, 0.1779], ["C", "2i", 0.3223, 0.8635, 0.3653], ["C", "2i", 0.4348, 0.2297, 0.3463], ["C", "2i", 0.4138, 0.4579, 0.8593], ["C", "2i", 0.4206, 0.6886, 0.9223], ["N", "2i", 0.1264, 0.0733, 0.8474], ["N", "2i", 0.1642, 0.1421, 0.6913], ["N", "2i", 0.188, 0.5804, 0.591], ["N", "2i", 0.2179, 0.0637, 0.0669], ["N", "2i", 0.2401, 0.7173, 0.9502], ["N", "2i", 0.3675, 0.7309, 0.4014], ["N", "2i", 0.4889, 0.3065, 0.389], ["N", "2i", 0.4698, 0.4668, 0.1327], ["H", "2i", 0.0718, 0.9463, 0.7335], ["H", "2i", 0.0563, 0.2664, 0.5691], ["H", "2i", 0.101, 0.5656, 0.9208], ["H", "2i", 0.1446, 0.0337, 0.5627], ["H", "2i", 0.217, 0.2449, 0.9056], ["H", "2i", 0.1907, 0.6669, 0.15], ["H", "2i", 0.2595, 0.3353, 0.7078], ["H", "2i", 0.2142, 0.4505, 0.1569], ["H", "2i", 0.2428, 0.5539, 0.2594], ["H", "2i", 0.3074, 0.1258, 0.5426], ["H", "2i", 0.4701, 0.3322, 0.8178], ["H", "2i", 0.4755, 0.7767, 0.9396]], "relaxed_in": "r²SCAN+rVV10", "starting_structure": "a measured one from the Crystallography Open Database"}, "ground_state": {"method": "r²SCAN+rVV10", "program": "dft", "energy_above_hull_meV_per_atom": 231, "magnetic_order": "none"}, "notes_on_the_results": {"notes": ["The conduction band comes within 0.02 eV of its bottom at a point near k = (0.41, 0.25, 0.31) too.", "The valence band comes within 0.02 eV of its top at a point near k = (0.41, 0.25, 0.31) too.", "Holes, whose edge lies at the zone-boundary point k = (0.5, 0.5, 0.5): 84 mₑ at 12° from b, 150 at 18° from the normal to the bc plane and 10000 normal to the ab plane, with a harmonic mean of 160. Their band comes within 0.02 eV of that edge at a point near k = (0.41, 0.25, 0.31), where the gap counts as direct. Their density-of-states mass, with all bands and valleys, is 14.4 mₑ. At the edge's own wavevector, the next band lies 0.24 eV lower. Among the states within 0.1 eV of the edge, that vertical distance falls to about 0.18 eV.", "The remaining notes are on the crystal's structure and ground state.", "Its volume ends 7% smaller than in the measured structure from which it began."], "on_the_method": {"known_error": "We have no test on bands as narrow as its electrons' and holes', whose masses depend strongly on the functional, and whose real carriers often hop as small polarons."}}, "run_times": {"this_property": ["r²SCAN+rVV10 single point with band energies, 6 runs (68 atoms, 18 k-points): from 12 s (bands at 1 k-point) to 2.0 min (bands at 320 k-points) on 16 vCPUs (AMD EPYC), summing to 6.8 min.", "BoltzTraP2, band interpolation and Boltzmann transport (68 atoms, 12 bands, 441 irreducible k-points): 5 s on 4 vCPUs (AMD EPYC).", "Together these used 1.8 vCPU-hours."]}}